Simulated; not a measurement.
{"material": "amorphous Sc₀.₉Ba₀.₁O₁.₄₅ on GaN", "family": "amorphous insulators on GaN and silicon carbide", "design": {"channel": "GaN", "host": "Sc", "guest": "Ba", "share": 0.1, "nitrogen": 0}, "what": "one cell of amorphous Sc₀.₉Ba₀.₁O₁.₄₅", "formula": "Ba4Sc38O61", "method": "Quenched from the melt with the learned potential PET-MAD, which also gave the vibrations, and relaxed with its cell in r²SCAN (our DFT code). The gap with vibrations is from one snapshot, so its difference from the gap at rest is noisy. A gap is at Γ. It passes over one filled level for every 20 anions, and up to as many empty ones that are spread over fewer than ten atoms. The number of empty levels that are passed over is 0 in r²SCAN, 0 in HSE06, and in dielectric-dependent PBE0 0 at rest and 1 in the snapshot. So those four gaps may not all end on the same level. With no empty level passed over in each, and the same filled ones, the gaps would be 4.00, 5.20, 5.96 and 5.63 eV. Our DFT code is version 0.2.0, and VASP is version 6.6.1, in our patched build r10. PET-MAD gives forces in two ways, as the gradient of its energy and by a quicker direct prediction, which needn't agree with it. This cell was quenched with the gradient, and the glasses in the method's own check against measurements with the direct forces. The optical permittivity is from r²SCAN in VASP.", "check_against_measurements": {"summary": "Barriers for holes were compared with 18 photoemission values from three groups, mostly of simple oxides on GaN. A change of insulator within one group's values was 0.63 eV off, against 1.03 eV for predicting no change, but among the metal oxides alone it was hardly better than predicting no change. Barriers for electrons failed the same check (1.6 eV off, no better than no change), and oxynitrides, the interface's own dipole and the other properties are unchecked.", "properties": {"barrier for holes": {"bar": "missed, with an error in a change of 0.63 eV, where 0.5 was allowed and predicting no change gives 1.03", "least_change_taken_as_resolved": "0.65 eV"}}, "failed": {"barrier for electrons": "an error in a change of 1.63 eV, against a bar of 0.50 and 1.60 for predicting no change"}}, "known_limit": "Against 12 measured cases on GaN and SiC, ten of this method's conduction edges were within about 0.8 eV, as often high as low. MgO's was about 3 eV too low, and that of an oxide of Al and Ti 1.5 eV too high. So a change in the barrier for electrons between insulators was no better than predicting none.", "caveats": ["By our own rule, a cell is partly crystallised if its cations' strongest Bragg peak is over half a perfect crystal's. Glassy ones have 0.15 to 0.4 of it, and some lie between.", "The hybrid's gaps of these glasses can miss those of real films by about 2 eV either way. Silica's is 9.9 eV against a measured 8.9 (Afanas'ev and Stesmans, 2000), and MgO's barriers on GaN are 2.3 eV for holes and 0.1 for electrons, against a measured 1.2 and 2.8 (Supardan and colleagues, 2019)."], "quench_ps": 13.8, "partly_crystallised": false, "density_g_cm3": 3.909, "optical_permittivity_zz": 4.011, "gap_ev": {"r2scan": 4.001, "hse06": 5.199, "dielectric_dependent_pbe0": 5.959, "dielectric_dependent_pbe0_with_vibrations": 5.909}, "cations": {"Ba": {"anions_around": 6.5, "median_bond_angstrom": 2.709}, "Sc": {"anions_around": 5.737, "median_bond_angstrom": 2.1}}, "largest_force_left_ev_angstrom": 0.067, "structure_from_learned_potential": {"lattice_angstrom": [[11.102, 0.0, 0.0], [0.0, 11.102, 0.0], [0.0, 0.0, 11.102]], "sites_fractional": [["Ba", 0.2032, 0.9748, 0.5397], ["Sc", 0.1747, 0.4793, 0.3131], ["O", 0.2779, 0.1011, 0.3145], ["Sc", 0.3426, 0.0731, 0.8981], ["O", 0.0515, 0.1775, 0.424], ["O", 0.0355, 0.6391, 0.8828], ["O", 0.0262, 0.4089, 0.2355], ["Sc", 0.1194, 0.5605, 0.577], ["O", 0.1789, 0.1563, 0.8762], ["O", 0.085, 0.409, 0.9513], ["Ba", 0.7196, 0.2264, 0.8157], ["O", 0.3394, 0.153, 0.0703], ["Sc", 0.0266, 0.7533, 0.2772], ["O", 0.5188, 0.6229, 0.0043], ["Sc", 0.6708, 0.4736, 0.0429], ["Sc", 0.8459, 0.4596, 0.2879], ["Sc", 0.1919, 0.5366, 0.8483], ["Sc", 0.5322, 0.5059, 0.2984], ["O", 0.8634, 0.781, 0.7846], ["O", 0.4373, 0.1993, 0.8227], ["Sc", 0.1626, 0.2925, 0.5564], ["O", 0.9327, 0.1775, 0.8992], ["Sc", 0.4816, 0.1266, 0.6551], ["O", 0.2244, 0.677, 0.7066], ["O", 0.3153, 0.1889, 0.5736], ["Sc", 0.1378, 0.2242, 0.2828], ["O", 0.7128, 0.5801, 0.6685], ["O", 0.026, 0.9525, 0.6969], ["O", 0.2511, 0.3311, 0.3902], ["O", 0.1532, 0.6345, 0.2106], ["O", 0.382, 0.8618, 0.2421], ["Ba", 0.8207, 0.9542, 0.5911], ["O", 0.7779, 0.4454, 0.4696], ["Sc", 0.33, 0.7961, 0.8377], ["O", 0.0132, 0.2316, 0.6412], ["Sc", 0.2937, 0.9953, 0.1705], ["Sc", 0.4816, 0.7677, 0.1098], ["Sc", 0.0186, 0.3075, 0.8037], ["O", 0.8541, 0.446, 0.0941], ["O", 0.556, 0.3012, 0.6492], ["O", 0.1389, 0.8945, 0.1561], ["Sc", 0.0415, 0.0343, 0.86], ["Sc", 0.2118, 0.2871, 0.0165], ["O", 0.0608, 0.1622, 0.1316], ["O", 0.4659, 0.5282, 0.6953], ["O", 0.3967, 0.892, 0.9899], ["Sc", 0.9735, 0.9935, 0.1451], ["Sc", 0.8201, 0.6203, 0.5174], ["O", 0.2668, 0.6605, 0.9682], ["O", 0.819, 0.0781, 0.1216], ["O", 0.7394, 0.7671, 0.4507], ["Sc", 0.0415, 0.7786, 0.7497], ["Sc", 0.6054, 0.4513, 0.5652], ["O", 0.3202, 0.4158, 0.9199], ["Sc", 0.6665, 0.9935, 0.1056], ["Sc", 0.0159, 0.5197, 0.083], ["O", 0.8178, 0.2795, 0.2889], ["O", 0.7777, 0.1641, 0.5059], ["O", 0.5223, 0.5806, 0.4652], ["Sc", 0.6642, 0.2077, 0.3732], ["O", 0.383, 0.9722, 0.7523], ["O", 0.8909, 0.8761, 0.2596], ["Sc", 0.3886, 0.6437, 0.576], ["O", 0.5905, 0.4288, 0.8788], ["O", 0.2568, 0.5817, 0.4565], ["O", 0.629, 0.0224, 0.7108], ["O", 0.5091, 0.4068, 0.1344], ["O", 0.5808, 0.1205, 0.226], ["Sc", 0.5885, 0.6108, 0.8221], ["Sc", 0.5636, 0.9283, 0.8451], ["Sc", 0.3929, 0.2176, 0.409], ["Sc", 0.3727, 0.5179, 0.07], ["O", 0.6968, 0.2849, 0.0442], ["O", 0.0521, 0.4307, 0.4761], ["O", 0.5413, 0.3441, 0.3913], ["O", 0.6823, 0.8657, 0.9685], ["O", 0.3669, 0.7978, 0.4927], ["O", 0.2477, 0.398, 0.1554], ["O", 0.5006, 0.7628, 0.7768], ["O", 0.5248, 0.1112, 0.4743], ["O", 0.9681, 0.6473, 0.6244], ["Sc", 0.4495, 0.3735, 0.7904], ["Sc", 0.8617, 0.5772, 0.7824], ["Ba", 0.5448, 0.8969, 0.4146], ["Sc", 0.9108, 0.2767, 0.4908], ["O", 0.9068, 0.629, 0.3465], ["O", 0.9526, 0.6976, 0.0972], ["O", 0.7523, 0.6096, 0.9238], ["O", 0.4095, 0.6237, 0.2242], ["O", 0.8784, 0.4048, 0.7746], ["O", 0.1651, 0.8712, 0.8714], ["Sc", 0.5283, 0.2218, 0.086], ["Sc", 0.7666, 0.7402, 0.2754], ["O", 0.6917, 0.5624, 0.232], ["O", 0.6276, 0.8334, 0.2007], ["Sc", 0.1163, 0.7715, 0.0198], ["Sc", 0.2868, 0.7336, 0.3382], ["Sc", 0.8353, 0.7761, 0.9591], ["Sc", 0.8668, 0.251, 0.1039], ["O", 0.5668, 0.0735, 0.977], ["O", 0.1643, 0.4264, 0.6978], ["O", 0.9665, 0.9134, 0.9829], ["O", 0.1336, 0.8045, 0.4039]]}, "structure_after_r2scan": {"lattice_angstrom": [[11.419, -0.379, -0.377], [-0.379, 10.987, 0.067], [-0.377, 0.067, 10.974]], "sites_fractional": [["Ba", 0.2075, 0.9619, 0.5348], ["Sc", 0.1693, 0.4654, 0.2995], ["O", 0.282, 0.1003, 0.3229], ["Sc", 0.3351, 0.0645, 0.8903], ["O", 0.0081, 0.1063, 0.3262], ["O", 0.0486, 0.624, 0.8916], ["O", 0.0358, 0.3496, 0.1966], ["Sc", 0.1013, 0.6007, 0.5333], ["O", 0.1871, 0.1587, 0.8563], ["O", 0.0864, 0.3901, 0.9364], ["Ba", 0.7229, 0.2319, 0.8463], ["O", 0.3589, 0.1431, 0.0653], ["Sc", 0.0136, 0.7469, 0.2623], ["O", 0.5242, 0.6293, 0.0135], ["Sc", 0.6713, 0.4883, 0.065], ["Sc", 0.8516, 0.4856, 0.334], ["Sc", 0.1897, 0.5314, 0.8426], ["Sc", 0.5317, 0.5137, 0.306], ["O", 0.8803, 0.7717, 0.8015], ["O", 0.4512, 0.1899, 0.8395], ["Sc", 0.1863, 0.3222, 0.5685], ["O", 0.9313, 0.1438, 0.8089], ["Sc", 0.4828, 0.1275, 0.6669], ["O", 0.2152, 0.6901, 0.7006], ["O", 0.3269, 0.2225, 0.5938], ["Sc", 0.1389, 0.2089, 0.2623], ["O", 0.7055, 0.5946, 0.6859], ["O", 0.0409, 0.9368, 0.6857], ["O", 0.2242, 0.3166, 0.3943], ["O", 0.142, 0.6188, 0.1992], ["O", 0.3632, 0.8599, 0.2251], ["Ba", 0.8094, 0.9566, 0.6554], ["O", 0.7476, 0.4857, 0.4764], ["Sc", 0.3302, 0.7955, 0.8262], ["O", 0.0368, 0.2303, 0.5885], ["Sc", 0.2778, 0.0082, 0.171], ["Sc", 0.4664, 0.7722, 0.1087], ["Sc", 0.0108, 0.3045, 0.7696], ["O", 0.8578, 0.469, 0.137], ["O", 0.5685, 0.3041, 0.6656], ["O", 0.1287, 0.8777, 0.1803], ["Sc", 0.0539, 0.0274, 0.849], ["Sc", 0.215, 0.2777, 0.0056], ["O", 0.1311, 0.1209, 0.1044], ["O", 0.4625, 0.5236, 0.6964], ["O", 0.4144, 0.8956, 0.9714], ["Sc", 0.9838, 0.0024, 0.1442], ["Sc", 0.8015, 0.6527, 0.5367], ["O", 0.279, 0.6613, 0.9697], ["O", 0.847, 0.1049, 0.1044], ["O", 0.7314, 0.7992, 0.4611], ["Sc", 0.0487, 0.7692, 0.7525], ["Sc", 0.5989, 0.4634, 0.5783], ["O", 0.3196, 0.4127, 0.9099], ["Sc", 0.6977, 0.9956, 0.1175], ["Sc", 0.0128, 0.5089, 0.0677], ["O", 0.813, 0.2966, 0.3308], ["O", 0.7743, 0.1197, 0.4911], ["O", 0.5189, 0.5946, 0.4708], ["Sc", 0.6509, 0.2118, 0.3979], ["O", 0.3677, 0.9746, 0.7353], ["O", 0.8673, 0.8626, 0.2012], ["Sc", 0.3902, 0.6418, 0.5719], ["O", 0.5843, 0.4359, 0.8949], ["O", 0.2599, 0.5619, 0.4532], ["O", 0.6204, 0.0328, 0.7292], ["O", 0.5111, 0.406, 0.1441], ["O", 0.6084, 0.1231, 0.2418], ["Sc", 0.5867, 0.6169, 0.835], ["Sc", 0.5646, 0.9319, 0.867], ["Sc", 0.3842, 0.2322, 0.423], ["Sc", 0.3815, 0.5088, 0.0675], ["O", 0.6991, 0.3043, 0.069], ["O", 0.0279, 0.4722, 0.4158], ["O", 0.5298, 0.3518, 0.4044], ["O", 0.7008, 0.8755, 0.9683], ["O", 0.3605, 0.7961, 0.4806], ["O", 0.2579, 0.3865, 0.1545], ["O", 0.4955, 0.7639, 0.778], ["O", 0.5071, 0.1195, 0.4824], ["O", 0.9611, 0.644, 0.6306], ["Sc", 0.4517, 0.3664, 0.7954], ["Sc", 0.8567, 0.5771, 0.796], ["Ba", 0.5387, 0.9105, 0.4115], ["Sc", 0.9216, 0.1969, 0.4449], ["O", 0.8876, 0.6651, 0.365], ["O", 0.9688, 0.6891, 0.0855], ["O", 0.7563, 0.6111, 0.9383], ["O", 0.4027, 0.6207, 0.225], ["O", 0.878, 0.4021, 0.7806], ["O", 0.1783, 0.8749, 0.8856], ["Sc", 0.5378, 0.214, 0.0956], ["Sc", 0.7462, 0.7544, 0.2856], ["O", 0.6847, 0.5782, 0.2407], ["O", 0.6127, 0.8454, 0.2028], ["Sc", 0.1319, 0.7599, 0.0264], ["Sc", 0.2803, 0.7255, 0.3258], ["Sc", 0.8467, 0.785, 0.9781], ["Sc", 0.8547, 0.278, 0.1578], ["O", 0.5942, 0.0753, 0.9974], ["O", 0.1412, 0.4452, 0.6837], ["O", 0.9787, 0.9228, 0.9804], ["O", 0.1231, 0.7524, 0.4167]]}, "run_times": ["r²SCAN and HSE06 on the channel's crystal in our DFT code (4 atoms): 11 s on 16 vCPUs (Intel Xeon).", "melt and quench of the insulator on the channel with PET-MAD, 10 runs (287 atoms): 832 to 2,219 s each on 16 vCPUs (AMD EPYC, Intel Xeon).", "r²SCAN relaxation of the stack in our DFT code, 10 runs (377 atoms): 445 to 1,213 s each on 16 vCPUs (AMD EPYC, Intel Xeon).", "melt, quench and vibrations of the glass with PET-MAD, on its energy's gradient, 6 runs (103 atoms): 3,689 to 4,053 s each on 4 vCPUs (AMD EPYC).", "r²SCAN relaxation of the glass in our DFT code, 6 runs (103 atoms): 90 to 482 s each on 16 vCPUs (AMD EPYC, Intel Xeon).", "levels of the glass in our DFT code, once with HSE06 and twice with dielectric-dependent PBE0, 6 runs (103 atoms): 260 to 535 s each on 16 vCPUs (AMD EPYC, Intel Xeon)."]}